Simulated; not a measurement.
{"formula": "V2Te3Se", "space_group": "C2/m", "property": "magnetic ground state among collinear orders", "method": {"name": "r²SCAN+rVV10", "program": "dft", "known_error": "On metals of V to Ni other than oxides and halides in our tests, it told rightly whether a magnet has a net moment or is an antiferromagnet in 82 of 96, made strong magnets' net moments 14% too large on average, and gave moments to 13 of 22 that have no magnetic order. Its competing phases and elements may have used any of our builds. Put on one zero, their energies agreed within 0.13 meV per atom in nine of ten, but about one magnetic run in fifty ended in another state."}, "notes": ["The moments are spins alone, and a site's is that within a sphere whose radius is about 0.4 of its atom's shortest bond.", "A label such as V1 counts that element's sites, in the structure's order.", "The values with spin–orbit coupling rest on a further run, with no atom moved and the spins started along c. All the others leave it out.", "The polarisation is averaged over about 0.1 eV.", "Moments that are too large can reverse the polarisation's sign, as they do in iron.", "In our tests, without rVV10, r²SCAN made most magnetic metals' net moments too large, a few by over half. A weak moment can be several times too large, and even a large one may not be real.", "Without a U, r²SCAN+rVV10 can turn an insulating sulfide or selenide with moments into a metal, as r²SCAN did GaV₄S₈ in our tests, though most such metals had no gap in HSE06 either.", "r²SCAN's large moments on V made several metals' volumes over 5% too large in our tests."], "caution": "Some of these results are doubtful; see the notes after them.", "values": {"magnetic_order": "ferromagnetic", "kind_of_order_is_decided_in_this_method": false, "net_moment_μB_per_formula_unit": 2.69, "magnetisation_T": 0.21, "site_moments_μB": {"V1": 1.44, "V2": 1.51, "Te1": -0.14, "Te2": -0.14, "Te3": -0.14, "Se": -0.12}, "spin_polarisation_at_fermi_level_percent": 55, "with_spin_orbit": {"sizes_of_spin_moments_μB": {"V": 1.48}, "net_spin_moment_μB_per_formula_unit": 2.71}, "without_it_on_the_same_k_points": {"sizes_of_spin_moments_μB": {"V": 1.47}, "net_spin_moment_μB_per_formula_unit": 2.69}, "list_of_orders": [{"order": "parallel spins", "energy_meV_per_magnetic_atom": 0}, {"order": "spins opposed in none of the V1–V2 pairs at 3.26 Å, none of the V1–V1 pairs at 4.17 Å, none of the V2–V2 pairs at 4.26 Å and all of the V1–V2 pairs at 6.19 Å", "energy_meV_per_magnetic_atom": 1.5}, {"order": "spins opposed in none of the V1–V2 pairs at 3.26 Å, all of the V1–V1 pairs at 4.17 Å, none of the V2–V2 pairs at 4.26 Å and all of the V1–V2 pairs at 6.19 Å", "energy_meV_per_magnetic_atom": 19.3}, {"order": "spins opposed in all of the V1–V2 pairs at 3.26 Å, none of the V1–V1 pairs at 4.17 Å, none of the V2–V2 pairs at 4.26 Å and all of the V1–V2 pairs at 6.19 Å", "energy_meV_per_magnetic_atom": 114}]}, "structure": {"cell": {"a": 14.129, "b": 3.552, "c": 13.078, "beta": 116.79}, "sites": [["V", "4i", 0.2473, 0, 0.3549], ["V", "4i", 0.2435, 0, 0.8491], ["Te", "4i", 0.1316, 0, 0.4802], ["Te", "4i", 0.1364, 0, 0.9807], ["Te", "4i", 0.3954, 0, 0.7822], ["Se", "4i", 0.3754, 0, 0.2756]], "relaxed_in": "r²SCAN+rVV10", "starting_structure": "a calculated one from the Alexandria database"}, "ground_state": {"method": "r²SCAN+rVV10", "program": "dft", "energy_above_hull_meV_per_atom": 80}, "notes_on_the_results": {"notes": ["By their coarse meshes of k-points, the list's energies can be several meV off.", "The magnetic order is undecided, since the lowest states are too close to rank with confidence. One of them has opposed spins and no net moment, and the values are for another.", "This is the lowest state found from 27 collinear starts. The list's distances and energies, per V, are from rougher runs with fewer k-points, on the structure relaxed from parallel spins. With the two compared states relaxed and with the full k-points, the best other state lies 1.5 meV per V higher. The list leaves out further states, from +24 up."]}}